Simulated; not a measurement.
{"formula": "Rb2PbCuF6", "space_group": "I4/m", "property": "electric field gradients and quadrupole couplings", "method": {"name": "r²SCAN+U (U = 3 eV on Cu)", "program": "dft", "known_error": "In our tests on 74 crystals, none a known magnet or with a U, 83 quadrupole couplings lay typically 10% from the measured ones, but small ones can be far off, and in four salts with nearly degenerate d orbitals Fe's Mössbauer splittings were mostly 1.6 to 3 times too large."}, "notes": ["The gradients are for atoms at rest. Vzz is the tensor's principal value of largest size. A coupling is the size of eQVzz/h, for the isotope's tabulated quadrupole moment Q (Stone, IAEA, INDC(NDS)-0833, 2021). A site's number counts its element's sites in the structure's order.", "Spin–orbit coupling is left out, which can move the gradients at and beside Pb. In our tests it moved some heavy elements' by next to nothing, and Bi's in Bi₂Se₃ by over half.", "We haven't compared a gradient at Pb with measurement, so the known error doesn't cover it.", "The gradients are those of the magnetic state, whose order, uneven filling of the orbitals or slight distortion can give a site a gradient or an asymmetry that the structure's symmetry forbids. Where it makes a site's atoms differ, the largest is given. An NQR line leaves out the hyperfine field of that order, which would split it.", "The remaining notes are on the crystal's structure and ground state.", "In our tests on five chlorides and bromides, the gap in r²SCAN with a U was up to 1.5 eV too narrow. We have tested no fluoride, whose gap may be several eV too narrow.", "r²SCAN+U can choose the wrong magnetic order, or give one to a crystal that really has none.", "Where Cu is beyond divalent, the gap and the moments can be false: r²SCAN with a U gave both to LaCuO₃, whose films are paramagnetic metals (Wang et al., arXiv:2504.07369, 2025)."], "caution": "The crystal's structure or ground state is in some doubt; see the notes after the results.", "values": {"sites": {"Rb": {"Vzz_1e21_V_per_m2": -0.93, "asymmetry": 0.0, "isotope": "87Rb", "quadrupole_coupling_size_MHz": 3.0, "highest_NQR_line_MHz": 1.5}, "Pb": {"Vzz_1e21_V_per_m2": -12.9, "asymmetry": 0.02}, "Cu": {"Vzz_1e21_V_per_m2": -24.2, "asymmetry": 0.0, "Vzz_axis": "along c", "isotope": "63Cu", "quadrupole_coupling_size_MHz": 129, "highest_NQR_line_MHz": 64.5}, "F1": {"Vzz_1e21_V_per_m2": 4.05, "asymmetry": 0.0}, "F2": {"Vzz_1e21_V_per_m2": 9.14, "asymmetry": 0.05}}}, "structure": {"cell": {"a": 6.052, "c": 9.392}, "sites": [["Rb", "4d", 0, 0.5, 0.25], ["Pb", "2a", 0, 0, 0], ["Cu", "2b", 0, 0, 0.5], ["F", "4e", 0, 0, 0.2549], ["F", "8h", 0.2315, 0.3275, 0]], "relaxed_in": "r²SCAN+U (U = 3 eV on Cu)", "starting_structure": "a calculated one from the Open Quantum Materials Database"}, "ground_state": {"method": "r²SCAN+U", "program": "dft", "energy_above_hull_meV_per_atom": 37, "magnetic_order": "antiferromagnetic"}, "notes_on_the_results": {"notes": ["By Löwdin's projections, Cu's d orbitals hold 9.16 electrons, and dxy + dx²−y² − (dxz + dyz)/2 − dz² is −0.77, with z along the axis of Vzz. These counts move charge from anions to cations, so they compare only between sites with like neighbours, and to about 0.03 electron. A positive imbalance makes Vzz more positive, but uneven p orbitals, which aren't counted, often outweigh it.", "The remaining notes are on the crystal's structure and ground state.", "The electrons with a U may settle in several states, and this is the lowest that a search found in this cell."]}, "run_times": {"this_property": ["r²SCAN+U single point with electric field gradients (20 atoms, 108 k-points, spin-polarised): 45 s on 16 vCPUs (Intel Xeon).", "r²SCAN+U single point (20 atoms, 108 k-points, spin-polarised): 18 s on 16 vCPUs (AMD EPYC).", "Together these used 17 vCPU-minutes."]}}